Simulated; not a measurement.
{"formula": "Ca2CoAuN", "space_group": "P4/mmm", "property": "magnetic ordering temperature, exchange couplings and magnons", "method": {"name": "r²SCAN linear response, with a classical Monte Carlo", "program": "The DFT code and UppASD 6.0.2"}, "notes": ["The spins are turned slightly, with all the electrons free to relax, and the energy is mapped on E = −Σ J e·e over pairs of unit vectors, so a positive J favours parallel spins.", "The Curie–Weiss temperature is much rougher than an ordering temperature, and can have the wrong sign where couplings compete.", "A coupling's neighbours are the number of such pairs that an atom of its first site has, on average.", "The values leave out spin–orbit coupling.", "The remaining notes are on the crystal's structure and ground state.", "r²SCAN can give a metal moments that are too large, or that the real one lacks, and can choose the wrong order."], "caution": "Some of these results are doubtful; see the notes after them.", "structure": {"cell": {"a": 5.029, "c": 3.548}, "sites": [["Ca", "2e", 0, 0.5, 0.5], ["Co", "1a", 0, 0, 0], ["Au", "1c", 0.5, 0.5, 0], ["N", "1b", 0, 0, 0.5]], "relaxed_in": "r²SCAN", "starting_structure": "a calculated one from the Open Quantum Materials Database"}, "values": {"neel_temperature_K": 348, "mean_field_temperature_K": 777, "curie_weiss_temperature_K": -698, "model_keeps_the_order": true, "magnon_bandwidth_meV": 543, "fastest_magnon_speed_km_per_s": 310, "mean_spins_with_what_they_induce_μB": {"Co": 0.83}, "chief_couplings": [{"pair": "Co–Co", "distance_Å": 3.55, "neighbours": 2, "spins": "opposed", "J_meV": -91.6}, {"pair": "Co–Co", "distance_Å": 5.03, "neighbours": 4, "spins": "parallel", "J_meV": 0.8}, {"pair": "Co–Co", "distance_Å": 7.95, "neighbours": 8, "spins": "opposed", "J_meV": 0.9}]}, "ground_state": {"method": "r²SCAN", "program": "dft", "energy_above_hull_meV_per_atom": 28, "magnetic_order": "antiferromagnetic"}, "notes_on_the_results": {"notes": ["In this calculation it is a metal.", "All of one atom's couplings add up to: Co +201 meV. In such a sum each counts as positive where it favours this order. The model fades them out between 12 and 24 Å, and each sum is of the faded ones, though the chief couplings are given whole. In the model, parallel spins lie 191 meV per spin above this order, with the structure held.", "In the model this order is stable against every small turn, so no spiral, canting or other order lies lower.", "Moments this small change their size as they turn, which the model leaves out, so the temperatures may be wrong by a factor of two or more.", "The magnons are from linear spin-wave theory without anisotropy. The long waves' speed in the slowest direction couldn't be settled. The higher magnons would be broadened by the electrons' spin flips. The model holds these small moments at a fixed size, so its magnons may be far off.", "The response is on a k-mesh of 500 points, with a smearing of 0.1 eV.", "A metal's distant couplings converge slowly. In our test on 142 metals of up to 16 atoms, by the force theorem, a k-mesh 1.5 times as fine, with the couplings faded out by 36 Å, changed the mean-field temperature by a median 1%. It changed those stiffnesses and magnon speeds that we would give as values by a median 3%, and one in ten by over 14%, and it reversed the order's stability against small turns in 9 of the metals."]}, "run_times": {"this_property": ["r²SCAN single point (10 atoms, 96 k-points, spin-polarised, light settings): 8 s on 4 vCPUs (AMD EPYC).", "r²SCAN single point with exchange couplings (10 atoms, 500 k-points, spin-polarised): 12 min on 8 vCPUs (Intel Xeon).", "UppASD, classical Heisenberg Monte Carlo temperature scan with the model's ground state and spin waves (2 spins and 656 couplings per cell, supercells of some thousands of spins): 6.1 min on 2 vCPUs (AMD EPYC).", "Together these used 1.8 vCPU-hours."]}}